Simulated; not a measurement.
{"formula": "TlNi2S3", "space_group": "R-3m", "property": "effective masses", "method": {"name": "r²SCAN without spin–orbit coupling or phonons, as the bare bands' conductivity masses, averaged over each edge's carriers at 300 K", "program": "The DFT code and BoltzTraP2 26.3.1", "known_error": "We have no test on the edges of a gap that may lie between d levels, whose masses depend strongly on the functional."}, "notes": ["A carrier's mass is the harmonic mean over directions.", "The distance to the next band is the least at one k-point, among the states within 0.1 eV of the edge.", "Coordinates of k are in the reciprocal axes of the conventional cell."], "caution": "Some of these results are doubtful; see the notes after them.", "values": {"electron_mass_mₑ": 0.49, "electron_masses_by_direction_mₑ": {"in the ab plane": 0.4, "along c": 0.98}, "electron_density_of_states_mass_mₑ": 1.1, "effective_density_of_conduction_states_at_300_K_per_cm3": 2.9e+19, "conduction_bottom_at": "zone-boundary point k = (0, 0.5, 1)", "distance_to_the_next_conduction_band_eV": 0.22, "hole_mass_mₑ": 2.2, "hole_masses_by_direction_mₑ": {"in the ab plane": 1.8, "along c": 4.4}, "hole_density_of_states_mass_mₑ": 11, "effective_density_of_valence_states_at_300_K_per_cm3": 8.6e+20, "valence_top_at": "zone-boundary point k = (0.5, 0, 0.5)", "distance_to_the_next_valence_band_eV": 0.19}, "structure": {"cell": {"a": 6.621, "c": 18.527}, "sites": [["Tl", "6c", 0, 0, 0.2068], ["Ni", "3a", 0, 0, 0], ["Ni", "9e", 0.5, 0, 0], ["S", "18h", 0.1628, 0.8372, 0.606]], "relaxed_in": "r²SCAN", "starting_structure": "a calculated one from the Alexandria database"}, "ground_state": {"method": "r²SCAN", "program": "dft", "energy_above_hull_meV_per_atom": 0, "magnetic_order": "none"}, "notes_on_the_results": {"notes": ["HSE06 puts the valence top near k = (0.38, 0.17, 0.28), so the holes' masses may differ from these.", "The gap of these bands, 0.63 eV, is well under HSE06's with spin–orbit coupling, 1.25, but HSE06 can overstate the gaps of such compounds, so either may be the nearer.", "The remaining notes are on the crystal's structure and ground state.", "Without spin–orbit coupling, a narrow gap in r²SCAN of a compound of Sb, Te, Hg or Tl can be too wide as well as too narrow."]}, "run_times": {"this_property": ["r²SCAN single point with band energies, 2 runs (12 atoms, 100 k-points): 12 s (bands at 1 k-point) and 15 s (bands at 32 k-points) on 4 vCPUs (Intel Xeon).", "r²SCAN single point with band energies, 5 runs (12 atoms, 100 k-points): from 8 s (bands at 115 k-points) to 22 s (bands at 320 k-points) on 16 vCPUs (Intel Xeon), summing to 74 s.", "BoltzTraP2, band interpolation and Boltzmann transport (12 atoms, 6 bands, 565 irreducible k-points): 25 s on 4 vCPUs (AMD EPYC).", "Together these used 23 vCPU-minutes."]}}